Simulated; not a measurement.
{"fragment": "NbBr5", "formula": "NbBr5", "covered_by": "H*, 15 in the cell, or 9.8 a nm²", "face": "NbSi₂(10-12)", "about": "Part of a network of reactions for the thermal atomic layer deposition of NbSi2 on itself. The slab was cut from the crystal at rev-vdW-DF2's lattice (a = 4.810, c = 6.607 Å), and is 7.6 Å thick, with its lowest 52% of atoms held and Si outermost. In rev-vdW-DF2 it had the lowest surface energy, by only 1 to 3%, of 24 endings of 6 low-index faces that aren't polar, each in its smallest cell, at chemical potentials midway between those of the film's equilibria with its two neighbouring solids. In rev-vdW-DF2's tests of this slab with Cl, CO and an adatom, a finer k-mesh than the energies' moved an energy of adsorption by up to 0.006 eV (0.5%), a wider cell (where the site was the same) by 0.01 eV (1.0%), and more held layers by 0.03 eV (2.5%), where the percentages are of those energies' mean size.", "method": "Plane-wave PAW DFT in our DFT code. rev-vdW-DF2 made the structures and vibrations, from starts that learned potentials proposed, and r²SCAN+rVV10, optB88-vdW and RPBE are single points on those structures. optB88-vdW is close kin to rev-vdW-DF2, so their agreement shows little. RPBE has no dispersion, so it binds large fragments too weakly, to the slab and to each other. A star marks what is adsorbed. Energies are electronic, with no zero-point energy unless they say so. PET-MAD ran with D3 dispersion. The slab is Nb27Si60, with its lowest 45 atoms held, in a cell of 1.53 nm² by 27.5 Å, with a dipole correction. Its k-mesh is 2×2 shifted for structures and 3×3 shifted for energies, which are extrapolated from a Gaussian smearing of 0.2 eV. Each energy had a search for lower electronic states. rev-vdW-DF2's also tested for a magnet, and the other methods have spin only where it found one. In a bond or a structure the slab's atoms are marked (s) and the layer's (l), and z is from the slab's highest atom under the layer alone. Atoms count as bonded within 1.22 times the sum of their covalent radii plus 0.1 Å, and hollows of different stacking aren't told apart. Wavenumbers are with the slab held still, so by the reduced mass the stretch of a bond to one of its atoms is too low, by up to about half where that atom is much the lighter. The layer is held still too, so the stretch of a heavy atom's bond to one of its light atoms can be several times too low. The layer's copies are spectators, and whatever the equation names is added to them. Every structure has that same count, which stay whole on the slab but are arranged anew, and its energy is taken against the layer alone, as its own search arranged it, which needn't be the lowest way. What is added can squeeze the spectators into the rest of a small cell, which can cost more than on a wide face at this coverage. Only a metal atom that is added, bare or in a complex, may bond to spectators, and not if one of its ligands is their like. Any other bond to one counts as another species, and so as another step. Whether such a layer would form, or last at a process's temperature, isn't tested here.", "the_layer_alone_in_rev-vdW-DF2": {"copies_by_their_bonds": {"H to 1 Nb and 1 Si": 12, "H to 1 Si": 3}}, "known_errors": ["Against 9 binding energies of H, O and small molecules on Ru, Rh and Ir, derived from measurements, the mean absolute error was 0.33 eV (29% of the mean size) in rev-vdW-DF2, 0.49 (43%) in r²SCAN+rVV10, 0.33 (29%) in optB88-vdW and 0.29 (25%) in RPBE. In rev-vdW-DF2, all of them were too strong. RPBE's error is mostly that of NH₃ and two alkanes, which it binds too weakly or not at all. In rev-vdW-DF2, 7 differences between them of over 0.2 eV (0.61 on average) were 25% off, and 100% had the right sign. So rev-vdW-DF2 missed our pass mark (0.2 eV and 25%, with differences under 50% off and 85% right in sign). Trends between faces are barely tested. No measured case had a halogen, a precursor or a large ligand, or was on Mo or a compound.", "In all 26 whole reactions that were checked against tabulated enthalpies (of metal halides, carbonyls and RuO₄), all four methods put the way from the gaseous precursor to the film too far uphill, by a mean 1.6 to 1.9 eV a molecule (47% to 57% of the mean size). Their spread doesn't show this error, and how it's shared among the steps is unknown.", "That check is of clean faces. Among spectators only two values were checked, water's binding among O on Ru and CO's barrier to burning among O on Rh (with 0.44 of a layer, against the measured 0.5), and the mean absolute error was 0.18 eV (20% of the mean size) in rev-vdW-DF2, 0.33 (37%) in r²SCAN+rVV10, 0.18 (21%) in optB88-vdW and 0.27 (30%) in RPBE. These are too few for a pass.", "A lower arrangement may exist. A fragment that is no step's reactant has seldom had such a start.", "Of 161 random states and tops on covered faces, a search twice as long from another seed found one lower by over 0.1 eV for 29 (18%), by 1.12 eV at most, and only a higher one for 25. It found one for 1 of the 2 that had none.", "In 14 random cases with no spin in the narrower cells, VASP's r²SCAN+rVV10 gave the saddles' heights over their two ends within 0.008 eV of this program's on average (1.0% of their mean size), and 0.04 eV at worst."], "search": "The learned potential PET-MAD relaxed 56 starts, and then 32 changes to the lowest. The starts brought the free molecule down onto the layer or into a hole in it, or took its poses from the clean face, so a lower form may lie behind a barrier. Some were set aside, as it broke up (8 starts); one of the slab's atoms left its site (3 starts). Another learned potential relaxed the lowest again. DFT relaxed 7 of the proposed structures. The given state is from one that was taken from the path of a step.", "reaction": "NbBr5(g) → NbBr5*", "its_energy_eV": {"covered": {"rev-vdW-DF2": -1.52, "r²SCAN+rVV10": -1.5, "optB88-vdW": -1.38, "RPBE": 0.42, "range": "1.94 eV, 161% of their mean size (0.14 eV without RPBE)", "signs": "differ, but only by RPBE's"}, "clean": {"rev-vdW-DF2": -2.9, "r²SCAN+rVV10": -2.97, "optB88-vdW": -2.74, "RPBE": -1.08}}, "rise_from_the_clean_face_eV": {"rev-vdW-DF2": 1.37, "r²SCAN+rVV10": 1.47, "optB88-vdW": 1.36, "RPBE": 1.5, "range": "0.14 eV, 10% of their mean size (0.11 eV without RPBE)", "signs": "agree"}, "entrance": "PET-MAD pressed the molecule through the layer onto the slab and lifted it off in several ways, and DFT relaxed only the highest point of the lowest one or two, with the height of its centre held and springs that keep its bonds from stretching far, which can raise it. A point whose layer then moved by over 0.8 Å is passed over, so the easiest way in may be lower. It lay 3.7 Å from the slab, and at -0.42 eV against the free molecule in rev-vdW-DF2. So no clear barrier over the gas was seen, but the potential may hide one further in. The layer moved by up to 0.3 Å in that relaxation, so a point further in may lie higher.", "in_rev-vdW-DF2": {"bonded": "Nb to 2 Nb and 5 Si; Br to 1 Si (×2); Br to 1 Nb (×2)", "bonded_on_the_clean_face": "Nb to 2 Nb and 5 Si; Br to 1 Nb (×2); Br to 1 Si (×2)", "bonds_to_the_slab_Å": {"Nb1–Si(s)": [2.54, 2.95, 3.06, 3.14, 3.23], "Nb1–Nb(s)": [3.37, 3.42], "Br2–Si(s)": [2.34], "Br3–Nb(s)": [2.71], "Br5–Si(s)": [2.38], "Br6–Nb(s)": [2.67]}, "own_bonds_Å": {"Nb1–Br2": 2.82, "Nb1–Br3": 2.73, "Nb1–Br4": 2.62, "Nb1–Br5": 2.83, "Nb1–Br6": 2.7}, "bader_charge_e": -1.18, "bader_charges_e": {"Nb1": 1.35, "Br2": -0.56, "Br3": -0.47, "Br4": -0.5, "Br5": -0.55, "Br6": -0.46}, "work_function_eV": {"the_layer_alone": 4.55, "with_it": 5.12}, "to_the_nearest_spectators_Å": ["Br3–H(l) 2.77", "Br6–H(l) 3.10", "Br2–H(l) 3.21"], "structure_Å": "Nb1 0.00 0.00 1.31; Br2 2.66 0.22 2.22; Br3 0.17 2.69 1.79; Br4 -0.24 0.17 3.91; Br5 0.19 -2.70 2.14; Br6 -2.57 -0.68 1.75; Si(s) 0.01 -0.12 -1.75; Nb(s) 0.86 2.46 -0.82; Nb(s) -2.37 -1.13 -0.88; Si(s) 1.74 -1.66 -0.84; Si(s) 2.53 0.60 -0.09; Si(s) -0.47 -2.74 -0.14; Si(s) -1.54 1.32 -0.22; H(l) 2.42 2.24 0.23; H(l) -4.71 0.98 0.25; H(l) 4.41 -1.41 0.08"}, "doubts": ["Some of these results are doubtful; see the notes after them."], "notes_on_the_results": {"doubts": ["NbBr5*, with the layer, moves an atom of the slab by about 1.34 Å, so it doesn't simply lie on the face as that was cut.", "On PET-MAD 8 of 56 starts of NbBr5* broke up, so it may split where it reaches the slab, as most of those starts put it in a ready hole in the layer. Its state is only the lowest that stayed whole.", "In rev-vdW-DF2 1 of 5 starts of NbBr5* on the clean face didn't stay as they were. The lowest of those became NbBr3* + 2 Br*, 0.40 eV below the given state, which may be short-lived.", "On PET-MAD 44 of 112 starts of NbBr5* on the clean face broke up, so it may split as it lands. Its state is only the lowest that stayed whole."]}, "run_times": ["a search for a fragment's layers with the learned potential PET-MAD (123 atoms): 2,771 s on 16 vCPUs (AMD EPYC).", "anneals by molecular dynamics, and relaxations with a learned potential, and not DFT (102 atoms): 114 s on one shared H100.", "relaxations with a learned potential, and not DFT, 2 runs (102 to 108 atoms): 1 to 2 s each on one shared H100.", "rev-vdW-DF2 relaxation of a slab in our DFT code, 12 runs (102 to 108 atoms): 50 to 1,193 s each on 16 vCPUs (AMD EPYC, Intel Xeon).", "rev-vdW-DF2 single point on a slab in our DFT code, with a search for lower electronic states, 5 runs (102 to 108 atoms): 45 to 927 s each on 16 vCPUs (AMD EPYC, Intel Xeon).", "a search for a fragment's poses with the learned potential PET-MAD (93 atoms): 1,424 s on 16 vCPUs (Intel Xeon).", "a search for a fragment's poses among spectators with the learned potential PET-MAD (108 atoms): 980 s on 16 vCPUs (Intel Xeon).", "r²SCAN+rVV10 single point on a slab in our DFT code, with a search for lower electronic states, 3 runs (102 to 108 atoms): 141 to 494 s each on 16 vCPUs (AMD EPYC, Intel Xeon).", "optB88-vdW single point on a slab in our DFT code, with a search for lower electronic states, 3 runs (102 to 108 atoms): 76 to 176 s each on 16 vCPUs (AMD EPYC, Intel Xeon).", "RPBE single point on a slab in our DFT code, with a search for lower electronic states, 3 runs (102 to 108 atoms): 117 to 129 s each on 16 vCPUs (Intel Xeon).", "rev-vdW-DF2 force constants of an adsorbate by finite differences in our DFT code (108 atoms): 722 s on 16 vCPUs (Intel Xeon).", "rev-vdW-DF2 relaxation with a molecule's height held in our DFT code, with the learned potential PET-MAD choosing the steps, 2 runs (108 atoms): 306 to 325 s each on 16 vCPUs (AMD EPYC, Intel Xeon)."]}